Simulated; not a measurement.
{"formula": "TlAs3O8", "space_group": "P-3", "property": "orbital make-up of the electronic states", "method": {"name": "r²SCAN, with Löwdin's projections of the states", "program": "our DFT code", "known_error": "In our tests on 61 crystals, our DFT code and VASP agreed within 0.05 eV on a centre and 1 point on a share nine times in ten, but another choice of orbitals often changes a share by 10 to 60% of itself, and typically moves a centre by 0.1 eV, or by 0.3 for an early metal's d and 0.7 for a metal's p."}, "notes": ["Our DFT code projects the states on free atoms' orbitals, made orthogonal by Löwdin's method, and our own script averages over energy, so counts and shares are approximate.", "A shell's centre is the mean energy of the middle 80% of its filled states, over all its element's atoms, and its marks are the means around their 10% and 90% points. Its count includes its share of the bonds, so a formally empty shell has one too.", "What a shell has below the lowest energy that is counted, as in the 2s bands of N, O and F, is left out, so its count can be short.", "Energies are from the valence-band top, and states are counted down to −12 eV, or −17 for Tl 6s and As 4s. A shell may have gaps between its marks, so its centre is a mean and needn't be a level. Weight in a distant band can pull a mark far out, and the centre too.", "The shares of the highest filled and the lowest empty state are means over any states that are degenerate with them. Those within 0.3 eV can differ, since a flatter band nearby can outweigh that state.", "The rest of the states lies in shells that aren't named, such as most elements' outer s, or in no orbital, as between the atoms.", "These states are calculated without spin–orbit coupling, which would split Tl 6p.", "The remaining notes are on the crystal's structure and ground state.", "The gap in r²SCAN is typically 20 to 30% too narrow, by our tests."], "structure": {"cell": {"a": 4.787, "c": 8.855}, "sites": [["Tl", "1a", 0, 0, 0], ["As", "1b", 0, 0, 0.5], ["As", "2d", "1/3", "2/3", 0.3103], ["O", "2d", "1/3", "2/3", 0.1261], ["O", "6g", 0.0155, 0.3145, 0.3782]], "relaxed_in": "r²SCAN", "starting_structure": "a calculated one from the Alexandria database"}, "values": {"filled_shells": {"Tl 6s": {"electrons_per_atom": 1.9, "centre_eV": -2.19, "lower_mark_eV": -4.1, "upper_mark_eV": -0.1}, "Tl 6p": {"electrons_per_atom": 0.4, "centre_eV": -2.43, "lower_mark_eV": -4.7, "upper_mark_eV": -1.2}, "As 4s": {"electrons_per_atom": 0.6, "centre_eV": -10.13, "lower_mark_eV": -12.6, "upper_mark_eV": -5.1}, "As 4p": {"electrons_per_atom": 1.2, "centre_eV": -6.2, "lower_mark_eV": -9.5, "upper_mark_eV": -2.9}, "O 2p": {"electrons_per_atom": 4.9, "centre_eV": -3.19, "lower_mark_eV": -7.6, "upper_mark_eV": -1.2}}, "shares_within_0.3_eV_of_the_valence_band_top_percent": {"O 2p": 60, "Tl 6s": 35, "As 4p": 2, "the rest": 2}, "shares_within_0.3_eV_of_the_conduction_band_bottom_percent": {"O 2p": 40, "As 4s": 38, "Tl 6p": 6, "As 4p": 1, "Tl 6s": 1, "the rest": 14}, "shares_of_the_highest_filled_state_percent": {"O 2p": 60, "Tl 6s": 37, "As 4p": 1, "the rest": 2}, "shares_of_the_lowest_empty_state_percent": {"O 2p": 37, "As 4s": 35, "Tl 6p": 11, "As 4p": 1, "the rest": 16}}, "ground_state": {"method": "r²SCAN", "program": "our DFT code", "energy_above_hull_meV_per_atom": 13, "magnetic_order": "none"}, "run_times": {"this_property": ["Our DFT code, r²SCAN single point with density of states (12 atoms, 108 k-points, 1,372-point k-mesh for the density of states): 21 s on 16 vCPUs (Intel Xeon)."]}}